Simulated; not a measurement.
{"property": "core-level binding energies and their shifts (XPS)", "surface": "bare TiN(100)", "species": "What this step leaves on the surface.", "step": "Dissociative adsorption, on bare TiN(100): MeOH dissociates at a bond to H", "equation": "MeOH → OMe* + H*", "notation": "A star marks what is bound to the surface.", "molecules": ["MeOH, methanol"], "structure_from": "r²SCAN+rVV10 in our DFT code relaxed it, after a search with a learned potential. In that functional the step's energy is -1.29 eV, where a negative one is downhill. That doesn't show that the step occurs, and the product may have lower forms.", "series": ["Core levels after a step on several surfaces: MeOH dissociates at a bond to H, changing the surface", "Core levels after a step on bare TiN(100): HY dissociates at a bond to H, changing the molecule HY"], "slab": "The slab was cut from the bulk crystal, with 4 atomic layers. The lowest 2 are held at the bulk's places. Here its cell has 52 Ti, 52 N, C, O and 4 H in all, on 1.16 nm², which makes 0.86 of the added species per nm².", "definition": "A binding energy is the energy that takes one electron out of that atom's core shell, with the other electrons relaxed and the nuclei held, as in the main line of an X-ray photoelectron spectrum (XPS). It counts from the Fermi level. For a shift from a gas, the clean face's work function is added. A shift is this line less the other, so that a positive one is a higher binding energy. Its initial-state part is the change in the depth of the shell's Kohn–Sham level without a hole, and its final-state part is the rest, which is negative where the hole is better screened. Satellites, multiplets and vibrations are left out.", "method": "Plane-wave PAW DFT in VASP 6.6.1, in r²SCAN, RPBE and PBEsol, all on that one structure, with a cutoff of 450 eV, real-space projectors, Gaussian smearing of 0.15 eV, a Γ-centred 3×3 mesh, and the Coulomb kernel cut off across the vacuum. The PAW files are Ti_sv, N_GW, C, O and H. Each energy is the difference of two self-consistent total energies, with and without the hole (ΔSCF). The hole is spherical and has no spin, and the rest of the core is frozen. The runs have no spin. The electron goes to the Fermi level. Our own classical correction, for a charge and its mirror image with the calculated dipole, takes out the repulsion of the hole's periodic images. Charges are Bader's, from critic2, and count the hole's own. They're only a rough guide to a shift, since a hole makes its atom's basin swell, and the border between two atoms of one element moves easily. So a species' gain of Bader electrons overstates what the hole draws from the slab, most of all where its atom is bonded to the surface. A bond here is a distance within about 0.4 Å of the sum of two covalent radii.", "scale": "The calculation gives only differences, so each functional is made to match one measured line of each element, which no shift depends on: O 1s at 539.9 eV in H2O gas (as given by Ozaki et al., 2016); C 1s at 290.84 eV in CH4 gas (as given by Wang and Chong, 2025); Ti 2p3/2 at 453.8 eV from the Fermi level in titanium (as given by the X-Ray Data Booklet); N 1s at 405.52 eV in NH3 gas (as given by Jana and Herbert, 2023).", "known_errors": "Our lab check was on faces of metals, clean and with atoms or small molecules. r²SCAN missed 19 measured shifts of the substrate's own top atoms by 0.07 eV on average, or 20% of their mean size (RPBE by 0.06 eV and PBEsol by 0.06 eV), and by 0.1 at most, and had the right sign in 15 of the 15 of 0.2 eV or more. It missed 34 binding energies by 0.20 eV on average, or 0.05% (RPBE by 0.26 eV and PBEsol by 0.27 eV), and by 0.7 at most. In a change of those from one species or surface to another it missed by 0.29 eV, or 23% of the changes' mean size. That met our own marks. It had no case like this one, with such a species on this sort of substrate, so these values' errors may be larger. The scale of Ti is set in a metallic crystal, and carries over to other materials less well. On such scales r²SCAN's binding energies of gases were off from measurements by -0.1 to +0.1 eV for Sn, -1.2 to -0.3 eV for Ti, -1.1 to -0.3 eV for Cr, +0.3 to +0.4 eV for Fe and +0.2 to +0.9 eV for Co (at most 0.3%), and no other element was tested. A distance between such a line and another element's has that error too, and shifts between like compounds should be surer. On the molecules by which we chose the PAW files, r²SCAN's shifts differed on average from those of all-electron PySCF, whose whole core relaxes, by 0.03 eV for O (2%; 8 molecules; 0.05 eV in the final-state part alone), 0.05 eV for C (1%; 10 molecules; 0.03 eV in the final-state part alone), 0.09 eV for Ti (3%; 3 molecules; 0.10 eV in the final-state part alone) and 0.04 eV for N (1%; 8 molecules; 0.02 eV in the final-state part alone). In tests on Al, Cu or Ru, a line moved by 0.02 eV on average and 0.07 at most with the holes twice as far apart, at the same coverage (6 holes, in PBEsol); by 0.01 eV on average and 0.02 at most with a finer k-mesh (6 holes, in PBEsol); by 0.04 eV on average and 0.14 at most with a cutoff of 600 eV and exact projectors (6 holes, in r²SCAN). At the top of a tall species the holes' distance moved one by 0.11 eV. No thicker slab of a metal was tested. No shift of a surface species from a free molecule was checked against measurements, and such a one also has the error of the face's vacuum level. The lines are for this coverage, and include the field of the species in the other cells. In three PBEsol tests outside metals, a quarter of the coverage moved a line by 0.14 to 0.37 eV, or 14 to 27% of the species' change to the vacuum level. A line also depends on its structure: bonds 0.02 Å shorter moved one molecule's Hf 4f by 0.22 eV.", "doubts_on_the_structure": ["The program warned of the electronic state or energy of the lowest product (density in vacuum)."], "substrate": {"about": "Its own lines are of a hole in a supercell of 128 atoms of the bulk crystal, at the slab's calculated lattice. The scales' crystals have lattices of their own, so even a pure metal's line can differ a little from the one that sets its scale.", "binding_energy_eV": {"Ti 2p3/2": {"r²SCAN": 454.73, "RPBE": 454.75, "PBEsol": 454.76}, "N 1s": {"r²SCAN": 397.22, "RPBE": 397.22, "PBEsol": 397.43}}, "clean_face's_work_function_eV": {"r²SCAN": 2.71, "RPBE": 2.63, "PBEsol": 2.91}, "work_function_with_the_species_in_r²SCAN_eV": 3.35}, "lines": [{"line": "O 1s", "atom": "O1", "which_is": "O in CH3O, bonded to C, and to Ti of the surface", "atoms_like_it_with_itself": 1, "bond_lengths_ang": {"C": [1.39], "surface Ti": [1.83]}, "height_over_the_clean_face's_outermost_heavy_atom_ang": 2.0, "binding_energy_eV": {"r²SCAN": 531.2, "RPBE": 531.14, "PBEsol": 531.22}, "shifts": [{"from": "free MeOH's O bonded to H and C", "eV": {"r²SCAN": -5.2, "RPBE": -5.32, "PBEsol": -5.05}, "initial-state_part_in_r²SCAN_eV": -1.16, "final-state_part_in_r²SCAN_eV": -4.04}], "in_r²SCAN": {"bader_charge_without_and_with_the_hole_e": [-1.15, -0.71], "species'_gain_of_bader_electrons_with_the_hole": 0.41, "correction_for_the_hole's_images_already_included_eV": -0.05}}, {"line": "C 1s", "atom": "C2", "which_is": "C in CH3O, bonded to 3 H and O", "atoms_like_it_with_itself": 1, "bond_lengths_ang": {"H": [1.09, 1.1, 1.1], "O": [1.39]}, "height_over_the_clean_face's_outermost_heavy_atom_ang": 2.9, "doubt": "With a hole in every cell the work function is under 2 eV, so the species probably draws too many electrons. In one such test, putting the holes twice as far apart cut those by 30%, and the line by 0.11 eV.", "binding_energy_eV": {"r²SCAN": 286.85, "RPBE": 286.75, "PBEsol": 286.65}, "shifts": [{"from": "free MeOH's C bonded to 3 H and O", "eV": {"r²SCAN": -2.94, "RPBE": -3.06, "PBEsol": -2.92}, "initial-state_part_in_r²SCAN_eV": -0.54, "final-state_part_in_r²SCAN_eV": -2.4}], "in_r²SCAN": {"bader_charge_without_and_with_the_hole_e": [0.54, -0.58], "species'_gain_of_bader_electrons_with_the_hole": 0.42, "correction_for_the_hole's_images_already_included_eV": -0.08}}, {"line": "Ti 2p3/2", "atom": "Ti3", "which_is": "surface Ti bonded to 5 N, and to O of the species", "atoms_like_it_with_itself": 1, "bond_lengths_ang": {"N": [2.13, 2.13, 2.14, 2.14, 2.31], "species O": [1.83]}, "height_over_the_clean_face's_outermost_heavy_atom_ang": 0.2, "binding_energy_eV": {"r²SCAN": 455.6, "RPBE": 455.52, "PBEsol": 455.5}, "shifts": [{"from": "the substrate's own line", "eV": {"r²SCAN": 0.87, "RPBE": 0.77, "PBEsol": 0.74}, "initial-state_part_in_r²SCAN_eV": 0.71, "final-state_part_in_r²SCAN_eV": 0.16}], "in_r²SCAN": {"bader_charge_without_and_with_the_hole_e": [2.02, 1.66], "correction_for_the_hole's_images_already_included_eV": 0.0}}, {"line": "Ti 2p3/2", "atom": "Ti4", "which_is": "surface Ti bonded to H and 5 N", "atoms_like_it_with_itself": 1, "bond_lengths_ang": {"H": [1.76], "N": [2.11, 2.13, 2.13, 2.13, 2.23]}, "height_over_the_clean_face's_outermost_heavy_atom_ang": 0.1, "binding_energy_eV": {"r²SCAN": 455.04, "RPBE": 454.97, "PBEsol": 454.91}, "shifts": [{"from": "the substrate's own line", "eV": {"r²SCAN": 0.31, "RPBE": 0.21, "PBEsol": 0.15}, "initial-state_part_in_r²SCAN_eV": 0.24, "final-state_part_in_r²SCAN_eV": 0.07}], "in_r²SCAN": {"bader_charge_without_and_with_the_hole_e": [1.89, 1.5], "correction_for_the_hole's_images_already_included_eV": 0.0}}], "agreement_of_the_functionals": {"shifts_whose_sign_they_agree_on": 4, "shifts_whose_sign_they_disagree_on": 0, "their_mean_span": "0.18 eV, or 8% of the shifts' mean size"}, "clean_face's_top_atoms'_binding_energies_in_r²SCAN_eV": ["Ti bonded to 5 N, 0.2 Å deep: 454.80", "Ti bonded to 6 N, 2.2 Å deep: 454.55"], "structure": {"about": "In Å, with z along the outward normal. The atoms with lines are numbered, and the rest of the species and the slab's nearest atoms follow.", "cell_ang": [[10.77, 0.0, 0.0], [0.0, 10.77, 0.0], [0.0, 0.0, 21.0]], "atoms": ["O1 0.00 0.00 0.00", "C2 0.87 -0.62 0.89", "Ti3 -0.11 0.07 -1.82", "Ti4 -4.27 -0.76 -1.94", "H 1.90 -0.27 0.75", "H 0.57 -0.42 1.92", "H 0.86 -1.72 0.75", "H -4.26 -0.76 -0.18", "N -6.34 -1.18 -2.04", "N -3.84 -2.84 -2.04", "N -2.19 -0.35 -2.07", "N -0.53 2.15 -2.05", "N -4.68 1.32 -2.04", "N 0.30 -2.02 -2.06", "N 1.97 0.48 -2.06", "N -4.25 -0.76 -4.17", "N -0.12 0.07 -4.14", "Ti -5.91 -3.24 -2.17", "Ti -6.73 0.90 -2.17", "Ti -2.60 1.72 -2.16", "Ti -1.78 -2.41 -2.16", "Ti 1.54 2.55 -2.17", "Ti 2.37 -1.59 -2.18", "Ti -6.30 -1.17 -4.18", "Ti -3.85 -2.80 -4.18", "Ti -4.66 1.27 -4.18", "Ti -2.19 -0.35 -4.17", "Ti -0.53 2.10 -4.19", "Ti 0.29 -1.97 -4.18", "Ti 1.93 0.47 -4.18"]}, "run_times": ["the ground state of a slab in VASP, in PBEsol and then RPBE and then r²SCAN (110 atoms): 3,469 s on 16 vCPUs (AMD EPYC).", "a core hole of a slab in VASP, in PBEsol and then RPBE and then r²SCAN, 4 runs (110 atoms): 1,998 to 3,733 s each on 16 vCPUs (AMD EPYC, Intel Xeon)."]}